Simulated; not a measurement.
{"formula": "NaIr4P12", "space_group": "Im-3", "property": "Mössbauer parameters", "of": {"nucleus": "193Ir"}, "method": {"name": "r²SCAN", "program": "dft", "known_error": "These runs use's own PAW data, which differ from the ground state's."}, "notes": ["Spin–orbit coupling is left out, which can move the gradients at and beside Ir. In our tests it moved some heavy elements' by next to nothing, and Bi's in Bi₂Se₃ by over half.", "The line was fitted to shifts from −2.26 to +0.26 mm/s, so one outside that range may be further off."], "structure": {"cell": {"a": 8.081}, "sites": [["Na", "2a", 0, 0, 0], ["Ir", "8c", 0.25, 0.25, 0.25], ["P", "24g", 0, 0.1396, 0.3551]], "relaxed_in": "r²SCAN", "starting_structure": "a guess, made by putting other elements into another crystal's structure, and relaxing or resizing it with learned potentials"}, "values": {"sites": {"Ir": {"isomer_shift_mm_per_s": 0.34, "quadrupole_splitting_mm_per_s": -0.41, "Vzz_1e21_V_per_m2": -2.66, "asymmetry": 0, "Vzz_axis": "along ⟨111⟩"}}}, "ground_state": {"method": "r²SCAN", "program": "dft", "energy_above_hull_meV_per_atom": 25, "magnetic_order": "none"}, "notes_on_the_results": {"notes": ["The parameters are for atoms at rest. Velocities are for the γ ray of 73 keV. The splitting has the sign of eQVzz, for the ground level's tabulated quadrupole moment Q of +751 mb (Stone, IAEA, INDC(NDS)-0833, 2021).", "By Löwdin's projections in the DFT code, Ir's d orbitals hold 7.97 electrons, and dxy + dx²−y² − (dxz + dyz)/2 − dz² is −0.11, with z along the axis of Vzz. These counts move charge from anions to cations, so they compare only between sites with like neighbours, and to about 0.03 electron. A positive imbalance makes Vzz more positive, but uneven p orbitals, which aren't counted, often outweigh it.", "The isomer shift is against Ir metal, from the density at the nucleus by a straight line that is fitted to the measured shifts of 7 sites. So few sites make the known error itself unsure, and five of them are complex ions, which we calculated in salts of our own choice."]}, "run_times": {"this_property": ["r²SCAN single point with electric field gradients (17 atoms, 9×9×9 k-mesh): 34 s on 4 vCPUs (Intel Xeon).", "r²SCAN single point with electric field gradients on a coarser k-mesh as a check (17 atoms, 7×7×7 k-mesh): 11 s on 4 vCPUs (Intel Xeon).", "r²SCAN single point (17 atoms, 7×7×7 k-mesh): 27 s on 4 vCPUs (Intel Xeon).", "Together these used 4.8 vCPU-minutes."]}}